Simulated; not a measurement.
{"film": "amorphous La₂Si₂O₇", "guest": "Ca", "charge": "+2", "method": "Plane-wave PAW DFT in our DFT code, at Γ, in fixed periodic cells with one added atom of the guest. Many starts were proposed by a learned potential, and r²SCAN found every structure here, with a cutoff of 330 eV, coarse grids and a held total spin. Energies are single points at those structures, with a free spin and the program's search for lower electronic states, in r²SCAN, r²SCAN+rVV10 and PBEsol at 570 eV, and in HSE06 and DD-PBE0 at 510 eV. (The cutoffs are smooth, and the program's warnings quote their upper ends, 10% higher.) Another method may prefer another site, spin or path than r²SCAN's. DD-PBE0 is PBE0 with 1/ε∞ of exact exchange, here 0.31. A full shell with a wide gap was tested for a magnetic state only in r²SCAN. There is no spin–orbit coupling, and no thermal or zero-point term. A cell's highest filled and lowest empty Kohn–Sham levels are given where they lie at the guest, shifted for its images, which can put them outside the gap.", "cells": "The film is modelled by 6 periodic cells, with no surface, which were chosen from 8 for a low energy, a wide gap and few dangling bonds. First the learned potential PET-MAD-S 1.6 quenched them from the melt at a median rate of about 70 K/ps, with springs to keep hot anions from pairing. r²SCAN, in an earlier build of our DFT code, then aged each by keeping whichever of over 100 local disturbances lowered it, and r²SCAN+rVV10 relaxed it to zero stress. This record uses 2 of them.", "check_against_measurements": "This film and charge haven't been checked. In the method's main check, which it missed, singly charged ions' barriers in SiO₂ and As₂Se₃ were about a quarter too low. Six looser comparisons were from 56% too low to 31% too high, and four disputed or doubtful measurements were missed by factors of 2 to 9.", "known_errors": "Cells' barriers scatter by a median 21% of their mean. A missed chain leaves a barrier too high, and a missed site too low. Searched twice as hard from another seed, 11 barriers under 2.8 eV moved by a mean of 7% (37% at worst). Higher ones are usually too high: 11 moved by a mean of 12% (39% at worst), mostly downwards. The RPA, at r²SCAN's structures, differed from 113 full shells' barriers by a mean of 4%, and VASP's r²SCAN from 14 barriers by 1%. In cells four times as large, 9 barriers at charge +1 moved by a mean of 1.4%, and 3 other saddles weren't found again. Real films have rarer and deeper traps, and other defects, than a few small cells do.", "film_alone": {"atoms_in_a_cell": {"La": 20, "O": 70, "Si": 20}, "density_g_per_cm3": 4.71, "r²SCAN_permittivity_at_Γ_as_a_median_of_three_cells": {"static": 13.55, "optical": 3.24}, "gap_at_Γ_eV": {"r²SCAN": 4.78, "r²SCAN+rVV10": 4.72, "PBEsol": 4.19, "HSE06": 6.01, "DD-PBE0": 7.32}}, "definitions": "A cell's barrier is the highest top on the lowest chain of hops found that takes the guest from its lowest site to a site at least 10 Å away, and counts from the lowest site. The search, in r²SCAN, pulled the guest from the low sites in many directions, ran elastic bands between some of them, converged the saddles that mattered, and relaxed to both sides of each. The other methods were run only at the first site and r²SCAN's one or two highest tops, so they can miss their own highest. It's that atom's own barrier, with no field and no other defect. The charge is the whole cell's, and the barrier has no correction for its images. The film's strain energy is that of its atoms as they stand, with the guest taken away, over the untouched film. Its lasting change compares the last site with the first, each emptied and relaxed. Two of the film's atoms count as bonded up to 0.33 Å over their covalent radii's sum, unless both are Si, Ge, B or P and they share two or more N, O or C neighbours. A bond is listed as broken or made only if their distance also changes by over 0.5 Å, and a metal's contacts with metals, Si or Ge aren't listed.", "this_charge's_mean_energy_over_the_stablest_at_mid-gap_eV": {"r²SCAN": 0.0, "HSE06": 0.0}, "mean_barrier_eV": {"r²SCAN": 2.29, "r²SCAN+rVV10": 2.33, "PBEsol": 2.07, "HSE06": 2.18, "DD-PBE0": 2.19}, "methods_spread_percent_of_r²SCAN's": 11, "methods_agree_on_the_cells'_order": true, "rates": {"about": "log₁₀ of the rate a second of such a move, from each method's mean barrier, with an assumed prefactor of 10¹³ a second, no field, and the film and the charge unchanged. An error of 0.2 eV is 1.5 powers of ten at 400 °C.", "100 °C": {"r²SCAN": -17.9, "r²SCAN+rVV10": -18.5, "PBEsol": -15.0, "HSE06": -16.4, "DD-PBE0": -16.6, "r²SCAN's_slowest_and_fastest_cells": [-27.4, -8.6]}, "400 °C": {"r²SCAN": -4.1, "r²SCAN+rVV10": -4.4, "PBEsol": -2.5, "HSE06": -3.3, "DD-PBE0": -3.4, "r²SCAN's_slowest_and_fastest_cells": [-9.4, 1.0]}}, "by_cell": {"cell 1": {"search": "5 paths that a learned potential proposed, 895 pulls and 35 bands met 245 sites and 70 converged saddles, in 34,835 force calls, of which the last 9,369 gained little or nothing.", "barrier_eV": {"r²SCAN": 2.99, "r²SCAN+rVV10": 3.01, "PBEsol": 2.77, "HSE06": 2.96, "DD-PBE0": 3.0}, "r²SCAN": {"lowest_site": {"film's_bonds_changed": {"broken": {"La–O": 28}, "made": {"La–O": 27}}, "neighbours_Å": "O 2.25, O 2.30, O 2.34, O 2.35, O 2.37, O 2.50, O 2.71", "guest's_Bader_charge_e": 1.61, "cell's_moment_μB": 0, "film's_strain_energy_eV": 2.16, "atoms_within_3.6_Å_of_the_guest_xyz": "O 0.16 -0.33 -2.22; O 1.73 0.00 1.51; O 0.24 -2.32 0.24; O -1.32 -0.03 1.95; O -1.80 1.41 -0.63; O -2.01 -1.39 -0.55; O 1.96 1.74 -0.68; Si -1.38 -2.73 0.05; La 1.40 2.45 1.82; Si 1.56 -0.20 -2.97; La -2.00 0.11 -2.81; Si -2.09 2.81 0.12; La -3.40 0.08 0.91; O 2.79 -0.79 -2.09; La 3.59 0.11 0.15; O -0.74 3.45 0.73"}, "highest_top": {"distance_from_the_lowest_site_Å": 8.3, "film's_bonds_changed_since_then": {"broken": {"La–O": 16}, "made": {"La–O": 13}}, "neighbours_Å": "O 2.30, O 2.33, O 2.40, O 2.43, O 2.52, O 2.54", "guest's_Bader_charge_e": 1.6, "cell's_moment_μB": 0, "film's_strain_energy_eV": 2.9, "atoms_within_3.6_Å_of_the_guest_xyz": "O 0.46 -0.82 -2.09; O 0.24 1.89 -1.35; O 1.41 -0.50 1.88; O -1.47 -0.76 1.78; O 2.38 -0.74 -0.34; O -2.47 0.53 -0.24; Si 2.08 -0.89 -1.94; Si -2.67 0.23 1.34; Si 2.58 -1.39 1.12; O -0.87 2.92 0.79; Si -0.76 3.04 -0.84; La -1.68 0.43 -2.79; La 0.81 1.55 2.99; La 0.02 -2.40 2.67; O -2.26 1.56 2.32"}, "hops": [{"top_eV": 2.96, "neighbours_at_the_top_Å": "O 2.19, O 2.25, O 2.30, O 2.33, O 2.36, O 2.60, La 3.13", "next_site_eV": 0.29, "neighbours_there_Å": "O 2.35, O 2.35, O 2.35, O 2.42, O 2.42, O 2.56, O 2.63", "guest_moves_Å": 5.8, "film's_largest_move_Å": 1.2, "lesser_sites_passed": 3}, {"top_eV": 2.5, "neighbours_at_the_top_Å": "O 2.14, O 2.25, O 2.30, O 2.54, O 2.73, O 2.83, La 3.40", "next_site_eV": 2.02, "neighbours_there_Å": "O 2.20, O 2.21, O 2.27, O 2.35, O 2.47, La 3.47", "guest_moves_Å": 4.1, "film's_largest_move_Å": 2.0, "lesser_sites_passed": 3}, {"top_eV": 2.36, "neighbours_at_the_top_Å": "O 2.17, O 2.33, O 2.38, O 2.40, O 2.46", "next_site_eV": 2.11, "neighbours_there_Å": "O 2.20, O 2.35, O 2.35, O 2.45, O 2.46, O 2.54", "guest_moves_Å": 1.3, "film's_largest_move_Å": 1.4}, {"top_eV": 2.9, "neighbours_at_the_top_Å": "O 2.26, O 2.27, O 2.29, O 2.56, O 2.59", "next_site_eV": 2.71, "neighbours_there_Å": "O 2.27, O 2.27, O 2.28, O 2.31, O 2.51, O 2.91", "guest_moves_Å": 2.2, "film's_largest_move_Å": 1.3, "lesser_sites_passed": 1}, {"top_eV": 2.99, "neighbours_at_the_top_Å": "O 2.30, O 2.33, O 2.40, O 2.43, O 2.52, O 2.54", "next_site_eV": 1.88, "neighbours_there_Å": "O 2.21, O 2.23, O 2.34, O 2.35, O 2.37, O 2.42", "guest_moves_Å": 2.5, "film's_largest_move_Å": 1.9, "lesser_sites_passed": 2}, {"top_eV": 2.72, "neighbours_at_the_top_Å": "O 2.21, O 2.25, O 2.25, O 2.35, O 2.44", "next_site_eV": 0.29, "neighbours_there_Å": "O 2.35, O 2.35, O 2.35, O 2.42, O 2.42, O 2.56, O 2.63", "guest_moves_Å": 3.7, "film's_largest_move_Å": 2.4}], "film's_bonds_changed_at_the_end": {"broken": {"La–O": 10}, "made": {"La–O": 12}}, "lasting_change_in_the_film_eV": -0.22}}, "cell 2": {"search": "337 pulls and 14 bands met 92 sites and 20 converged saddles, in 10,842 force calls, of which the last 3,882 gained little or nothing.", "barrier_eV": {"r²SCAN": 1.6, "r²SCAN+rVV10": 1.65, "PBEsol": 1.37, "HSE06": 1.4, "DD-PBE0": 1.38}, "r²SCAN": {"lowest_site": {"film's_bonds_changed": {"broken": {"La–O": 8, "Si–O": 1}, "made": {"La–O": 8, "Si–O": 1}}, "neighbours_Å": "O 2.40, O 2.43, O 2.44, O 2.47, O 2.58, O 2.78, O 2.94, O 2.96", "guest's_Bader_charge_e": 1.67, "cell's_moment_μB": 0, "film's_strain_energy_eV": 2.5, "atoms_within_3.6_Å_of_the_guest_xyz": "O 0.10 -0.65 -2.31; O 1.28 1.33 1.59; O 2.04 -1.31 0.25; O -2.24 0.57 -0.88; O -0.57 -0.91 2.35; O -1.25 2.06 1.39; O 2.61 0.87 -1.06; O -0.50 2.21 -1.90; O -2.65 -1.64 0.30; Si 0.30 2.64 1.73; Si 3.11 -0.64 -0.73; Si -2.07 2.05 -1.65; Si -3.33 -0.68 -0.80; La 2.19 -0.62 2.75"}, "highest_top": {"distance_from_the_lowest_site_Å": 8.0, "film's_bonds_changed_since_then": {"broken": {"La–O": 10, "Si–O": 1}, "made": {"La–O": 9, "Si–O": 1}}, "neighbours_Å": "O 2.26, O 2.27, O 2.30, O 2.35, O 2.46, O 2.97", "guest's_Bader_charge_e": 1.6, "cell's_moment_μB": 0, "film's_strain_energy_eV": 2.63, "atoms_within_3.6_Å_of_the_guest_xyz": "O -0.33 -1.44 1.71; O -1.78 -1.17 -0.81; O 1.02 1.96 -0.64; O -1.16 1.01 1.77; O 2.22 -0.40 -0.96; Si 1.95 1.05 -1.63; Si -1.37 -0.45 2.51; O 0.85 0.60 -2.77; O 2.05 0.06 2.15; La 2.09 -2.32 0.99; La -3.26 0.86 0.23; O -2.34 2.07 -1.50; Si -1.76 -2.23 -2.05"}, "hops": [{"top_eV": 1.51, "top_is": "a site with next to no barrier beside it", "neighbours_at_the_top_Å": "O 2.19, O 2.22, O 2.45, O 2.48, O 2.58", "next_site_eV": 0.5, "neighbours_there_Å": "O 2.27, O 2.28, O 2.32, O 2.32, O 2.44, O 2.83", "guest_moves_Å": 3.7, "film's_largest_move_Å": 1.9, "lesser_sites_passed": 2}, {"top_eV": 0.87, "neighbours_at_the_top_Å": "O 2.23, O 2.26, O 2.28, O 2.35, O 2.59", "next_site_eV": 0.31, "neighbours_there_Å": "O 2.23, O 2.28, O 2.29, O 2.45, O 2.46, O 2.60, O 2.89, O 2.96", "guest_moves_Å": 2.0, "film's_largest_move_Å": 1.3, "lesser_sites_passed": 1}, {"top_eV": 1.07, "top_is": "the highest point of a pull or a band, as no saddle converged", "neighbours_at_the_top_Å": "O 2.18, O 2.19, O 2.32, O 2.48, O 2.52, O 2.85", "next_site_eV": 0.27, "neighbours_there_Å": "O 2.24, O 2.29, O 2.33, O 2.39, O 2.41, O 2.65, O 2.71", "guest_moves_Å": 0.2, "film's_largest_move_Å": 0.4}, {"top_eV": 1.6, "neighbours_at_the_top_Å": "O 2.26, O 2.27, O 2.30, O 2.35, O 2.46, O 2.97", "next_site_eV": 1.05, "neighbours_there_Å": "O 2.19, O 2.26, O 2.32, O 2.33, O 2.36, O 2.42", "guest_moves_Å": 3.8, "film's_largest_move_Å": 1.4, "lesser_sites_passed": 2}, {"top_eV": 1.43, "neighbours_at_the_top_Å": "O 2.15, O 2.30, O 2.34, O 2.38, O 2.62, O 2.94", "next_site_eV": 1.08, "neighbours_there_Å": "O 2.28, O 2.31, O 2.38, O 2.42, O 2.57, O 2.60, O 2.66", "guest_moves_Å": 3.3, "film's_largest_move_Å": 1.9, "lesser_sites_passed": 2}], "film's_bonds_changed_at_the_end": {"broken": {"La–O": 14, "Si–O": 1}, "made": {"La–O": 14, "Si–O": 1}}, "lasting_change_in_the_film_eV": -0.23}}}, "run_times": ["further relaxations at one charge, in r²SCAN at the searches' cutoff, in our DFT code, 2 runs (111 atoms): 1,143 to 1,579 s each on 8 vCPUs (AMD EPYC).", "a stretch of the search for hops, in r²SCAN at the searches' cutoff, in our DFT code, 7 runs (111 atoms): 1,711 to 9,492 s each on 16 vCPUs (AMD EPYC, AMD EPYC 9755, Intel Xeon).", "searches for saddles and their ends with a learned potential, and not DFT, 2 runs (111 atoms): 765 to 784 s each on one shared H100.", "saddles from proposed paths, in r²SCAN at the searches' cutoff, in our DFT code (111 atoms): 4,414 s on 8 vCPUs (Intel Xeon).", "a stretch of the search for hops, in r²SCAN at the searches' cutoff, in our DFT code (111 atoms): 2,978 s on one H100.", "single points in r²SCAN, with the search for lower states, in our DFT code, 8 runs (110 to 111 atoms): 137 to 580 s each on 8 vCPUs (AMD EPYC 9755, Intel Xeon).", "single points in r²SCAN, then r²SCAN+rVV10, then PBEsol, with the search for lower states, in our DFT code, 6 runs (111 atoms): 98 to 120 s each on 8 vCPUs (AMD EPYC 9755, Intel Xeon).", "single points in HSE06, then DD-PBE0, with the search for lower states, in our DFT code, 6 runs (111 atoms): 16 to 24 s each on one H100.", "relaxations of the film with the guest taken out, in r²SCAN at the searches' cutoff, in our DFT code, 2 runs (110 atoms): 372 to 415 s each on 4 vCPUs (AMD EPYC 9755)."]}